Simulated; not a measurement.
{"formula": "Li2BaIn2Sn2", "space_group": "R-3m", "property": "Bader charges", "method": {"name": "r²SCAN, with Bader's analysis of the density", "program": "our DFT code", "known_error": "In our tests on over 100 crystals, our DFT code's and VASP's mean charges of an element differed by 0.01 e in the median, and by about 0.3 e at most, in perchlorates, where our DFT code's match a calculation with all the electrons."}, "notes": ["A Bader charge is not an oxidation state: in a salt it's usually smaller, and in an alloy it also counts how the atoms share the space.", "Our own script averages the atoms' charges, and gives any maximum of the density on a bond between two like atoms of a non-metal or metalloid to those atoms.", "Electrons between the atoms, as in an electride, count as an atom's unless the density has a maximum there.", "The values leave out spin–orbit coupling."], "structure": {"cell": {"a": 4.801, "c": 28.21}, "sites": [["Li", "6c", 0, 0, 0.1474], ["Ba", "3a", 0, 0, 0], ["In", "6c", 0, 0, 0.4478], ["Sn", "6c", 0, 0, 0.2548]], "relaxed_in": "r²SCAN", "starting_structure": "a calculated one from the Alexandria database"}, "values": {"mean_charges_e": {"Li": 0.87, "Ba": 1.26, "In": -0.47, "Sn": -1.02}, "mean_basin_volumes_Å3": {"Li": 4.1, "Ba": 30.6, "In": 32.8, "Sn": 41.6}}, "ground_state": {"method": "r²SCAN", "program": "our DFT code", "energy_above_hull_meV_per_atom": 0, "magnetic_order": "none"}, "run_times": {"this_property": ["Our DFT code, r²SCAN single point with Bader charges (7 atoms, 500 k-points): 19 s on 4 vCPUs (Intel Xeon)."]}}